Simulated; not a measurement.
{"material": "a (100) superlattice of rutile TiO₂ and ZrO₂, with 3 and 3 planes of cations in turn, stress-free", "wanted": "its permittivity, soft modes and gap, as a capacitor's dielectric", "series": ["a (100) superlattice of rutile TiO₂ and another oxide, with 3 and 3 planes of cations in turn, stress-free: that oxide changes", "a (hkl) superlattice of rutile TiO₂ and ZrO₂, with 3 and 3 planes of cations in turn, stress-free: the layers' plane changes", "a (100) superlattice of rutile TiO₂ and ZrO₂, stress-free: the number of planes of each changes"], "method": "Plane-wave PAW DFT in VASP 6.6.1 (a patched build, r10 and r13), at 0 K and without spin, in a neutral periodic cell, Ti₆Zr₆O₂₄. It has a cutoff of 600 eV, mostly the GW potentials, a correction for Pulay stress, and 18 k-points, moved a quarter of a step off Γ. The learned potential PET-MAD searched for distortions from 34 shaken starts, and PBEsol relaxed its lowest 3 minima and went on from the lowest. Each functional relaxed the atoms and the lattice itself, and went on downhill wherever a vibration at Γ was unstable, alone or with a strain, whose stiffness was taken from the learned potential. So only distortions with this cell's period were tried. Force constants are by central differences: along all 105 directions in PBEsol, and along the soft and polar ones (18 in r²SCAN+rVV10 and 21 in the LDA) in the others, with PBEsol's between the rest. Optical permittivities and Born charges are by perturbation theory, which VASP doesn't have for meta-GGAs. So each permittivity that is labelled r²SCAN+rVV10 has that functional's structure and forces, but PBEsol's optical part and Born charges on that structure. For fields of 1 MV/cm, the atoms are relaxed at fixed strain under the field's forces on their zero-field Born charges, with the symmetry that the field leaves. Gaps are on a finer mesh through Γ. A hybrid's is for the r²SCAN+rVV10 structure, as PBEsol's gap there plus the hybrid's change from it on a coarse mesh. The dielectric-dependent hybrid is PBE0 with its share of exact exchange set to 1 over PBEsol's mean optical permittivity there. In PBEsol the force constants and the relaxations in a field have a real-space grid twice as fine as the structure's, since the force on Zr is sensitive to it.", "definitions": "Permittivities are relative and at fixed strain, for one domain with classical ions at 0 K, and have no part from moving walls, hopping defects or carriers. a, b and c are the conventional axes of the ideal rutile structure, as this cell deforms them. Where it shears them, values along a, b and c are along the three perpendicular directions that lie nearest to them. A mean is a third of the trace. A numerical range is for every force constant being 0.1 eV/Å² stiffer or softer, and a permittivity is given as over a value where a direction that carries a dipole is too flat to resolve. The permittivity between two fields is the change in electric displacement over the change in field, each applied to the relaxed cell. An axis's soft mode is the lowest transverse vibration that gives at least a tenth of the ions' permittivity along it, or else the one that gives most. Where several give about a tenth, a slight change in the forces can change which that is. A negative frequency is an imaginary one. A polar distortion is one that allows a polarisation which the ions on their ideal sites wouldn't, and may be only a dopant's off-centring. Shifts are from the nearest ideal sites, less the anions' mean shift. Their polarisation has no part from the electrons, and includes that of the atoms that move around a dopant or vacancy, which isn't ferroelectricity. Space groups hold within 0.012 Å, and coordinations are Hoppe's effective ones. A cell's framework is the bonds of the cations on Ti's sites, up to 1.3 times each one's mean length. The cell counts as its phase while it keeps most of the ideal framework's bonds, gains few others, and keeps roughly its shape, so it may be tilted, distorted, or rebuilt around a dopant.", "known_errors": ["Against measurements, where the first method is judged by marks that were set beforehand. In these checks alone, a cell with any polar distortion counts as having a 1/ε of 0, since none of the measured crystals is ferroelectric.", "1/ε of rutile, anatase, SnO₂ and GeO₂ at room temperature, in r²SCAN+rVV10, PBEsol and the LDA: 7 values are off by a mean 27%, 31% and 21%, or with signs −23%, −31% and −19% (mark 20%). That misses.", "1/ε of rutile, titanates and BaZrO₃ under 50 K, in r²SCAN+rVV10, PBEsol and the LDA: 6 values are off by a mean 32%, 49% and 31%, or with signs −27%, −49% and −2.7% (mark 20%). That misses.", "1/ε between undoped oxides or their axes, in r²SCAN+rVV10, PBEsol and the LDA: 20 changes are off by 23%, 24% and 26% of their mean size (mark 50%); the sign is right in 20, 20 and 20 of 20 (mark 80%). That passes. Scored again afterwards, with each polar cell's own permittivity: 20 changes are off by 24%, 26% and 26% of their mean size; the sign is right in 20, 19 and 20 of 20.", "SrTiO₃'s permittivity between ±1 MV/cm at room temperature, from a fit that is probably extrapolated, and which of two directions in rutile a field lowers more, in r²SCAN+rVV10, PBEsol and the LDA: 1 value is off by 39%, 54% and 17%, or with signs 39%, 54% and 17% (mark 30%); the sign is right in 1, 1 and 1 of 1 (mark 100%). That misses.", "Undoped oxides' soft modes at room temperature, in r²SCAN+rVV10, PBEsol and the LDA: 11 values are off by a mean 17%, 27% and 15%, or with signs −14%, −27% and −9% (mark 15%). That misses.", "Undoped oxides' lattice constants at room temperature, in r²SCAN+rVV10, PBEsol and the LDA: 12 values are off by a mean 0.2%, 0.3% and 1.2%, or with signs −0.2%, −0.3% and −1.2% (mark 0.5%). That passes.", "Undoped oxides' optical permittivity, which for the first method is PBEsol's on its structure, in r²SCAN+rVV10, PBEsol and the LDA: 7 values are off by a mean 15%, 16% and 15%, or with signs 15%, 16% and 15% (mark 10%). That misses.", "Undoped oxides' gaps, mostly optical ones, in HSE06, the dielectric-dependent hybrid, r²SCAN+rVV10, PBEsol and the LDA: 18 values are off by a mean 8%, 6%, 29%, 42% and 40%, or with signs −2.6%, 3.0%, −29%, −42% and −40% (mark 10%); 11 changes are off by 38%, 20%, 38%, 48% and 43% of their mean size (mark 50%); the sign is right in 10, 11, 10, 9 and 10 of 11 (mark 80%). That passes.", "No superlattice has a check against measurements.", "Undoped rutile TiO₂ is much too soft here. Its permittivity in r²SCAN+rVV10 is about 270 along a and 440 along c, against a measured 90 and 167 at room temperature, and 115 and 251 at 4 K (Samara and Peercy). So it probably turns polar too readily with strain or dopants. In PBEsol even the stress-free crystal distorts, by its vibration at (½, ½, ¼), which the real one doesn't.", "A ferroelectric cell's permittivity is that of one frozen domain. So a dopant or strain that makes it more polar can lower it here, and yet raise it at room temperature, by bringing the Curie point nearer. No such permittivity has a check against measurements.", "A finer k-mesh moved a soft mode's force constant by up to 0.1 eV/Å² in rutile, anatase and SrTiO₃, which is about 3% of a permittivity of 100, and 30% of one of 1,000. Equivalent axes can differ by as much. Four cases were repeated whole on finer meshes, which moved their gaps by under 1%.", "In the first 63 repeats in Quantum ESPRESSO, with other potentials, PBEsol's 1/ε differed by a median 3%. Soft crystals differed more: KTaO₃'s permittivity was about 330 here and 2,500 there, and BaO's 109 and 75.", "The learned potential slightly favours polar forms. Of the first 135 cells that were searched again from another seed, two ended lower, by 1 and 4 meV per formula unit. "], "doubts": ["Some of these results are doubtful; see the notes after them."], "static_permittivity_normal_to_the_layers": {"r²SCAN+rVV10": 44.4, "PBEsol": 45.5, "LDA": 44.1}, "static_permittivity_along_a_b_c": {"r²SCAN+rVV10": [44.4, 49.7, 35.5], "PBEsol": [45.6, 49.6, 33.7], "LDA": [44.1, 49.0, 37.2]}, "mean_static_permittivity": {"r²SCAN+rVV10": 43.2, "PBEsol": 43.0, "LDA": 43.4}, "optical_permittivity_along_a_b_c": {"PBEsol on the r²SCAN+rVV10 structure": [5.84, 5.95, 6.28], "PBEsol": [5.79, 5.89, 6.17], "LDA": [5.87, 5.99, 6.33]}, "normal to the layers": {"static_permittivity's_numerical_range": {"r²SCAN+rVV10": [43.6, 45.2], "PBEsol": [44.6, 46.5], "LDA": [43.3, 45.0]}, "permittivity_between_fields_of_±1_MV_per_cm": {"r²SCAN+rVV10": 44.1, "PBEsol": 45.4, "LDA": 44.1}, "polarisation_gained_in_each_field_uC_per_cm2": {"r²SCAN+rVV10": [3.81, 3.81], "PBEsol": [3.93, 3.93], "LDA": [3.81, 3.81]}, "energy_stored_in_each_field_J_per_cm3": {"r²SCAN+rVV10": [1.9, 1.9], "PBEsol": [1.95, 1.95], "LDA": [1.91, 1.91]}}, "soft_mode_along_a_b_c_per_cm": {"r²SCAN+rVV10": [169, 189, 274], "PBEsol": [166, 182, 273], "LDA": [164, 186, 269]}, "its_share_of_the_ions'_permittivity": {"r²SCAN+rVV10": [0.15, 0.7, 0.51], "PBEsol": [0.18, 0.69, 0.37], "LDA": [0.17, 0.61, 0.52]}, "the_cell's_lowest_and_highest_optical_vibration_per_cm": {"PBEsol": [84, 818]}, "gap_eV": {"r²SCAN+rVV10": 2.66, "PBEsol": 2.32, "LDA": 2.28, "HSE06": 3.84, "dielectric-dependent hybrid": 3.8}, "dielectric-dependent_hybrid's_share_of_exact_exchange": 0.166, "space_group": {"r²SCAN+rVV10": "P2, with a polar distortion", "PBEsol": "P2, with a polar distortion", "LDA": "P2, with a polar distortion"}, "a_b_c_A": {"r²SCAN+rVV10": [4.724, 4.697, 3.152], "PBEsol": [4.724, 4.701, 3.146], "LDA": [4.688, 4.66, 3.118]}, "angles_deg": {"r²SCAN+rVV10": [90.0, 90.0, 90.5], "PBEsol": [90.0, 90.0, 90.5], "LDA": [90.0, 90.0, 90.4]}, "volume_per_formula_unit_A3": {"r²SCAN+rVV10": 34.97, "PBEsol": 34.93, "LDA": 34.06}, "mean_polar_shift_of_Ti_along_a_b_c_A": {"r²SCAN+rVV10": [0.0, 0.0, 0.223], "PBEsol": [0.0, 0.0, 0.242], "LDA": [0.0, 0.0, 0.21]}, "polarisation_of_the_ions'_shifts_by_formal_charges_uC_per_cm2": {"r²SCAN+rVV10": 21.2, "PBEsol": 23.2, "LDA": 20.2}, "what_explains_them_in_r²SCAN+rVV10": {"by_element": {"Ti": {"mean_bond_A": 1.932, "shortest_bond_A": 1.843, "coordination": 5.0, "largest_shift_A": 0.28, "mean_PBEsol_born_charge_along_a_b_c_e": [5.16, 6.09, 6.02]}, "Zr": {"mean_bond_A": 2.086, "shortest_bond_A": 2.07, "coordination": 6.0, "largest_shift_A": 0.17, "mean_PBEsol_born_charge_along_a_b_c_e": [6.38, 5.57, 6.48]}, "O": {"largest_shift_A": 0.21, "mean_PBEsol_born_charge_along_a_b_c_e": [-2.89, -2.92, -3.12]}}, "framework's_bonds": {"ideal": 72, "lost": 0, "new": 0}, "valence_edge": {"over_the_mean_potential_at_the_oxygen_cores_eV": 122.49, "elements'_shares": {"O": 0.99}}, "conduction_edge": {"over_the_mean_potential_at_the_oxygen_cores_eV": 125.15, "elements'_shares": {"Ti": 0.93, "O": 0.05}}}, "changes": {"from": "rutile TiO₂, stress-free", "1000 over the mean static permittivity": {"r²SCAN+rVV10": 20.1, "PBEsol": 21.2, "LDA": 18.9, "methods_agree_on_the_sign": "yes"}, "the gap, in eV": {"r²SCAN+rVV10": 0.45, "PBEsol": 0.45, "LDA": 0.44, "HSE06": 0.44, "dielectric-dependent hybrid": 0.8, "methods_agree_on_the_sign": "yes"}}, "r²SCAN+rVV10_structure": {"cell_A": [[-0.02, 4.697, 0.0], [0.0, 0.0, 6.304], [14.172, -0.059, 0.0]], "fractional_positions": {"Ti": "0.9986 0.0296 0.0114; 0.5000 0.2786 0.1667; 0.9986 0.5296 0.0114; 0.5000 0.7786 0.1667; 0.0014 0.0296 0.3219; 0.0014 0.5296 0.3219", "Zr": "0.4966 0.2455 0.4883; 0.4966 0.7455 0.4883; 0.0000 0.9946 0.6667; 0.5034 0.2455 0.8450; 0.0000 0.4946 0.6667; 0.5034 0.7455 0.8450", "O": "0.3062 0.9932 0.1033; 0.6938 0.9932 0.2300; 0.8006 0.2420 0.0740; 0.1994 0.2420 0.2593; 0.3062 0.4932 0.1033; 0.6938 0.4932 0.2300; 0.8006 0.7420 0.0740; 0.1994 0.7420 0.2593; 0.2887 0.9945 0.4209; 0.6989 0.9949 0.5562; 0.8167 0.2443 0.3849; 0.2036 0.2445 0.5995; 0.2887 0.4945 0.4209; 0.6989 0.4949 0.5562; 0.8167 0.7443 0.3849; 0.2036 0.7445 0.5995; 0.3011 0.9949 0.7771; 0.7113 0.9945 0.9125; 0.7964 0.2445 0.7338; 0.1833 0.2443 0.9484; 0.3011 0.4949 0.7771; 0.7113 0.4945 0.9125; 0.7964 0.7445 0.7338; 0.1833 0.7443 0.9484"}}, "notes_on_the_results": {"doubts": ["In r²SCAN+rVV10, PBEsol and the LDA the cell is polar, so its permittivity may be a frozen ferroelectric's, and far from that at room temperature."]}, "run_times": ["a search with the learned potential PET-MAD (36 atoms): 210 s on 16 vCPUs (Intel Xeon).", "PBEsol relaxation in VASP, 4 runs (36 atoms): 360 to 750 s each on 32 vCPUs (AMD EPYC, Intel Xeon).", "PBEsol forces on displaced atoms in VASP, 14 runs (36 atoms): 1,109 to 3,025 s each on 32 vCPUs (AMD EPYC, Intel Xeon).", "r²SCAN+rVV10 relaxation in VASP (36 atoms): 2,051 s on 32 vCPUs (AMD EPYC).", "PBEsol permittivity and Born charges by perturbation theory in VASP, 2 runs (36 atoms): 2,613 to 3,543 s each on 32 vCPUs (AMD EPYC).", "r²SCAN+rVV10 forces on displaced atoms in VASP, 5 runs (36 atoms): 991 to 1,654 s each on 32 vCPUs (AMD EPYC).", "LDA relaxation in VASP (36 atoms): 915 s on 32 vCPUs (AMD EPYC).", "LDA forces on displaced atoms in VASP, 3 runs (36 atoms): 586 to 1,793 s each on 32 vCPUs (AMD EPYC).", "r²SCAN+rVV10 relaxation under constant forces in VASP (36 atoms): 1,707 s on 32 vCPUs (AMD EPYC).", "r²SCAN+rVV10 levels on a fine mesh in VASP (36 atoms): 840 s on 32 vCPUs (Intel Xeon).", "PBEsol relaxation under constant forces in VASP (36 atoms): 434 s on 32 vCPUs (Intel Xeon).", "PBEsol levels on a fine mesh in VASP, 2 runs (36 atoms): 232 to 309 s each on 32 vCPUs (AMD EPYC).", "LDA permittivity and Born charges by perturbation theory in VASP (36 atoms): 2,288 s on 32 vCPUs (AMD EPYC).", "LDA relaxation under constant forces in VASP (36 atoms): 534 s on 32 vCPUs (Intel Xeon).", "LDA levels on a fine mesh in VASP (36 atoms): 396 s on 32 vCPUs (AMD EPYC).", "HSE06 single point in VASP (36 atoms): 1,175 s on 32 vCPUs (AMD EPYC).", "dielectric-dependent hybrid single point in VASP (36 atoms): 3,832 s on 32 vCPUs (Intel Xeon)."]}